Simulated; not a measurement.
{"formula": "AgMnAuO4", "space_group": "Imma", "property": "orbital make-up of the electronic states", "method": {"name": "r²SCAN+U (U = 1.7 eV on Mn), with Löwdin's projections of the states", "program": "our DFT code", "known_error": "In our tests on eleven compounds of Cr to Ni, VASP's U, which acts on other orbitals than our DFT code's, gave the d states 1 to 9 points more of the valence edge, in one made the lowest empty state another band's, and moved the d states' centre up by up to 0.4 eV and the anion's p down by up to 0.6 in the five where those were compared, while another choice of orbitals often changes a share by 10 to 60% of itself."}, "notes": ["Our DFT code projects the states on free atoms' orbitals, made orthogonal by Löwdin's method, and our own script averages over energy, so counts and shares are approximate.", "A shell's centre is the mean energy of the middle 80% of its filled states, over all its element's atoms, and its marks are the means around their 10% and 90% points. Its count includes its share of the bonds, so a formally empty shell has one too.", "What a shell has below the lowest energy that is counted, as in the 2s bands of N, O and F, is left out, so its count can be short.", "Energies are from the valence-band top, and states are counted down to −12 eV. A shell may have gaps between its marks, so its centre is a mean and needn't be a level. Weight in a distant band can pull a mark far out, and the centre too.", "The U lowers the filled states of the shell that it acts on and raises the empty ones, so these figures depend on its size.", "The shares of the highest filled and the lowest empty state are means over any states that are degenerate with them. Those within 0.3 eV can differ, since a flatter band nearby can outweigh that state.", "The rest of the states lies in shells that aren't named, such as most elements' outer s, or in no orbital, as between the atoms. Most metals' empty p shells aren't projected on, so their neighbours' counts and shares take in part of that weight.", "These states are calculated without spin–orbit coupling, which would split Au 5d.", "The remaining notes are on the crystal's structure and ground state.", "A non-collinear magnetic order, of which none was calculated, may be lower.", "In our tests on oxides, the gap in r²SCAN with a U missed measured ones by 0.5 eV on average, and was about as often too wide as too narrow.", "r²SCAN+U can choose the wrong magnetic order, or give one to a crystal that really has none."], "caution": "The crystal's structure or ground state is in some doubt; see the notes after the results.", "values": {"filled_shells": {"Ag 4d": {"electrons_per_atom": 9.8, "centre_eV": -2.03, "lower_mark_eV": -4.0, "upper_mark_eV": -0.7}, "Mn 3d": {"electrons_per_atom": 4.8, "centre_eV": -4.27, "lower_mark_eV": -6.5, "upper_mark_eV": -1.5}, "Au 5d": {"electrons_per_atom": 8.9, "centre_eV": -4.61, "lower_mark_eV": -7.5, "upper_mark_eV": -2.2}, "O 2p": {"electrons_per_atom": 4.9, "centre_eV": -3.97, "lower_mark_eV": -7.0, "upper_mark_eV": -1.0}}, "shares_within_0.3_eV_of_the_valence_band_top_percent": {"O 2p": 52, "Ag 4d": 37, "Mn 3d": 4, "Au 5d": 4, "the rest": 3}, "shares_within_0.3_eV_of_the_conduction_band_bottom_percent": {"O 2p": 46, "Au 5d": 32, "Mn 3d": 10, "Ag 4d": 5, "the rest": 7}, "shares_of_the_highest_filled_state_percent": {"O 2p": 51, "Ag 4d": 46, "the rest": 3}, "shares_of_the_lowest_empty_state_percent": {"O 2p": 43, "Au 5d": 35, "Mn 3d": 11, "Ag 4d": 2, "the rest": 8}}, "structure": {"cell": {"a": 5.666, "b": 6.003, "c": 10.383}, "sites": [["Ag", "4e", 0, 0.25, 0.6152], ["Mn", "4c", 0.25, 0.25, 0.25], ["Au", "4a", 0, 0, 0], ["O", "8h", 0, 0.0458, 0.2612], ["O", "8i", 0.2227, 0.25, 0.058]], "relaxed_in": "r²SCAN+U (U = 1.7 eV on Mn)", "starting_structure": "a calculated one from the Alexandria database"}, "ground_state": {"method": "r²SCAN+U", "program": "our DFT code", "energy_above_hull_meV_per_atom": 112, "magnetic_order": "antiferromagnetic"}, "notes_on_the_results": {"notes": ["The remaining notes are on the crystal's structure and ground state.", "The electrons with a U may settle in several states, and this is the lowest that a search found in this cell."]}, "run_times": {"this_property": ["Our DFT code, r²SCAN+U single point with density of states (14 atoms, 6×6×6 k-mesh, 11×11×11 k-mesh for the density of states, spin-polarised): 86 s on 16 vCPUs (AMD EPYC)."]}}